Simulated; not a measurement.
{"formula": "Fe4AgAl5", "space_group": "P4/mmm", "property": "electric field gradients and quadrupole couplings", "method": {"name": "r²SCAN", "program": "dft", "known_error": "In our tests on 74 crystals, none a known magnet or with a U, 83 quadrupole couplings lay typically 10% from the measured ones, but small ones can be far off, and in four salts with nearly degenerate d orbitals Fe's Mössbauer splittings were mostly 1.6 to 3 times too large."}, "notes": ["The gradients are for atoms at rest. Vzz is the tensor's principal value of largest size. A coupling is the size of eQVzz/h, for the isotope's tabulated quadrupole moment Q (Stone, IAEA, INDC(NDS)-0833, 2021). A site's number counts its element's sites in the structure's order.", "The gradients are those of the magnetic state, whose order, uneven filling of the orbitals or slight distortion can give a site a gradient or an asymmetry that the structure's symmetry forbids. Where it makes a site's atoms differ, the largest is given. An NQR line leaves out the hyperfine field of that order, which would split it.", "The remaining notes are on the crystal's structure and ground state.", "r²SCAN puts the magnetic metals Cr, Fe and Co too low in energy beside many of their compounds, so one that has been made can seem unstable, most of all where that element is among its competing phases.", "r²SCAN can give a metal moments that are too large, or that the real one lacks, and can choose the wrong order."], "caution": "Some of these results are doubtful; see the notes after them.", "values": {"sites": {"Fe1": {"Vzz_1e21_V_per_m2": 2.01, "asymmetry": 0.0}, "Fe2": {"Vzz_1e21_V_per_m2": 0.78, "asymmetry": 0.0}, "Ag": {"Vzz_1e21_V_per_m2": -1.54, "asymmetry": 0.0}, "Al1": {"Vzz_1e21_V_per_m2": 0.73, "asymmetry": 0.0, "Vzz_axis": "along c", "isotope": "27Al", "quadrupole_coupling_size_MHz": 2.59, "highest_NQR_line_MHz": 0.776}, "Al2": {"Vzz_1e21_V_per_m2": 0.86, "asymmetry": 0.0, "Vzz_axis": "along c (towards a neighbouring Al)", "isotope": "27Al", "quadrupole_coupling_size_MHz": 3.06, "highest_NQR_line_MHz": 0.918}, "Al3": {"Vzz_1e21_V_per_m2": -0.14, "asymmetry": 0.0, "Vzz_axis": "along c (towards a neighbouring Al)", "isotope": "27Al", "quadrupole_coupling_size_MHz": 0.508, "highest_NQR_line_MHz": 0.152}}}, "structure": {"cell": {"a": 2.981, "c": 14.634}, "sites": [["Fe", "2g", 0, 0, 0.2142], ["Fe", "2g", 0, 0, 0.4102], ["Ag", "1a", 0, 0, 0], ["Al", "1d", 0.5, 0.5, 0.5], ["Al", "2h", 0.5, 0.5, 0.1246], ["Al", "2h", 0.5, 0.5, 0.3095]], "relaxed_in": "r²SCAN", "starting_structure": "a calculated one from the Alexandria database"}, "ground_state": {"method": "r²SCAN", "program": "dft", "energy_above_hull_meV_per_atom": 58, "magnetic_order": "antiferromagnetic"}, "notes_on_the_results": {"notes": ["By Löwdin's projections, Al1's p orbital along the axis of Vzz holds 0.81 electrons, and the two across it 0.85 each on average; Al2's p orbital along the axis of Vzz holds 0.84 electrons, and the two across it 0.84 each on average; Al3's p orbital along the axis of Vzz holds 0.80 electrons, and the two across it 0.83 each on average. These counts move charge from anions to cations, so they compare only between sites with like neighbours, and to about 0.03 electron. In our tests an imbalance of under 0.2 electron followed the gradient poorly.", "At Fe1, Fe2 and Ag, a coarser mesh of k-points may change the gradient by up to a quarter, or by 0.04 × 10²¹ V/m² where it is small."]}, "run_times": {"this_property": ["r²SCAN single point with electric field gradients, 2 runs (20 atoms, spin-polarised): 29 s (392 k-points) and 32 s (726 k-points) on 16 vCPUs (AMD EPYC).", "r²SCAN single point (20 atoms, 392 k-points, spin-polarised): 29 s on 16 vCPUs (AMD EPYC).", "Together these used 24 vCPU-minutes."]}}